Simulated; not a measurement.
{"formula": "Cs2RbO", "space_group": "C2/m", "property": "band gap", "method": {"name": "HSE06, without phonons or spin–orbit coupling", "program": "dft", "known_error": "In our tests HSE06 closed several narrow gaps, of up to 0.3 eV, and an optical one of 0.75 eV. A zero can also be false where the real crystal has a lower symmetry."}, "notes": ["The calculation keeps the crystal's symmetry, so it could miss a gap that needs orbitals or charges to order, or atoms to pair."], "values": {"band_gap_eV": 0.0}, "structure": {"cell": {"a": 7.554, "b": 13.003, "c": 8.782, "beta": 113.19}, "sites": [["Cs", "8j", 0.21, 0.1947, 0.7959], ["Rb", "4i", 0.1974, 0, 0.1906], ["O", "4g", 0, 0.1671, 0]], "relaxed_in": "r²SCAN+rVV10", "starting_structure": "a calculated one from the Open Quantum Materials Database"}, "ground_state": {"method": "r²SCAN+rVV10", "program": "dft", "energy_above_hull_meV_per_atom": 6, "band_gap_eV": 0.0, "magnetic_order": "none"}, "notes_on_the_results": {"notes": ["The valence and conduction bands overlap, by at least 0.38 eV.", "The remaining notes are on the crystal's structure and ground state.", "The crystal's relaxation began in space group P-1 with 8 atoms in the primitive cell, and ended within 0.03 Å of the higher symmetry of space group C2/m."]}, "run_times": {"this_property": ["HSE06 single point with band energies (8 atoms, 48 k-points, bands at 8 k-points): 17 s on 32 vCPUs (Intel Xeon)."]}}